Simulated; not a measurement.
{"material": "amorphous Ge₅₀Se₂₇Te₂₃", "family": "selector and phase-change alloys", "design": {"base": "Ge", "second": "Te", "second_percent": 23, "third": "Se", "third_percent": 27, "fourth": null, "fourth_percent": 0}, "nominal_atomic_percent": {"Ge": 50.0, "Se": 27.0, "Te": 23.0}, "method": "One cell of this glass, which learned potentials quenched from the melt and DFT then relaxed. One cell's values scatter about the glass's. The melts were cooled under a load, which was chosen to bring six trial glasses near their measured densities. So fast a quench leaves more disorder than a real glass has, and the composition may really crystallise or unmix. VASP then calculated the cells in r²SCAN+rVV10 at one k-point, without spin. A cell counts as relaxed if no force is over 0.15 eV/Å. A learned potential proposes how the ions follow a strain or a field, and directions in which it slides are pinned. That can leave one cell's modulus a fifth too high. The moduli are Voigt's averages, an upper bound. Neighbours are counted within 0.4 Å of the sum of their covalent radii but not across four-membered rings, and their means are over the atoms. The mean bond length averages each kind of bond's median. The formation energy is from the elements' crystals and molecules, whose runs had their own cutoff and k-meshes, with no correction. The electrons' responses are plain r²SCAN's. The spectrum is of independent electrons on a finer mesh, with the empty bands raised by HSE06's shift. Tauc's line is fitted where α is 100,000 to 400,000 per cm. The index is at 1550 nm, from that spectrum alone. The index leaves out the defects' absorption, below the Tauc gap or under 0.25 eV in r²SCAN. A nearly gapless cell's index can be a fifth from the others'.", "check_against_measurements": {"summary": "Against measurements on chalcogenide films and glasses, this method's mean error, and its root-mean-square error in a change, were: density 3% low and 4% (32 cases, and 1 with no value); Young's modulus 14% low and 20% (32 cases); index 7% high and 11% (18 cases); dielectric constant κ 4% high and 24% (8 cases, and 2 with no value); Tauc gap 22% low and 29% (27 cases). Over amorphous materials of all sorts, they were 1% high and 2% for 50 bond lengths, and 1% high and 13% for 53 coordination numbers. Between like materials the Tauc gap did no better than predicting no change. There were too few cases to judge dielectric constant κ. No formation energy or thermal conductivity was compared.", "properties": {"density": {"bar": "met", "least_change_taken_as_resolved": "10%"}, "Young's modulus": {"bar": "missed, with an error in a change of 20%, against a bar of 13% and 44% for predicting no change", "least_change_taken_as_resolved": "22%"}, "refractive index": {"bar": "missed, with an error in a change of 11%, against a bar of 3.5% and 22% for predicting no change", "least_change_taken_as_resolved": "13%"}, "mean bond length": {"bar": "missed, with an error in a change of 2.7% among films, against a bar of 2% and 22% for predicting no change", "least_change_taken_as_resolved": "4%"}, "mean coordination number": {"bar": "missed, with an error in a change of 13% (15% among films), against a bar of 10% and 69% for predicting no change", "least_change_taken_as_resolved": "17%"}}, "failed": {"Tauc gap, between like materials": "an error in a change of 29%, against a bar of 9% and 24% for predicting no change"}}, "atoms_in_the_cell": {"Ge": 50, "Se": 27, "Te": 23}, "density_g_per_cm3": 5.282, "youngs_modulus_gpa": 32.72, "mean_coordination": 3.02, "mean_bond_length_angstrom": 2.621, "formation_energy_ev_per_atom": -0.027, "bulk_modulus_gpa": 24.815, "shear_modulus_gpa": 12.779, "failures": [], "structure_from_the_learned_potential": {"cubic_cell_side_angstrom": 14.023, "positions_angstrom": {"Ge": [[12.197, 8.312, 8.373], [10.195, 1.817, 0.368], [0.462, 12.592, 13.509], [1.715, 10.21, 2.078], [9.555, 0.6, 7.454], [7.936, 6.957, 4.573], [13.676, 9.194, 0.894], [0.916, 8.881, 10.704], [4.43, 12.495, 0.638], [13.806, 5.958, 3.127], [3.494, 4.557, 7.474], [7.079, 3.151, 3.765], [2.262, 10.183, 7.663], [1.102, 5.419, 13.581], [10.269, 7.861, 1.998], [0.74, 1.866, 11.844], [8.26, 13.193, 12.274], [9.808, 12.382, 0.072], [11.662, 4.393, 7.666], [4.158, 6.263, 11.961], [5.389, 10.776, 2.44], [4.811, 1.767, 11.681], [4.28, 2.593, 3.717], [1.968, 2.87, 2.735], [6.004, 2.367, 7.654], [7.6, 8.668, 11.48], [9.689, 12.14, 3.995], [13.282, 0.159, 4.711], [10.936, 2.475, 10.988], [2.635, 1.07, 8.87], [8.077, 13.841, 9.762], [7.394, 10.207, 0.967], [2.519, 12.31, 4.515], [12.957, 10.265, 4.676], [9.752, 10.973, 8.136], [0.219, 5.095, 10.758], [13.256, 13.199, 9.46], [4.342, 8.067, 10.211], [3.285, 9.813, 4.96], [7.026, 3.174, 11.947], [8.809, 5.557, 1.428], [8.182, 5.565, 9.474], [7.721, 5.369, 13.222], [12.71, 3.476, 9.652], [11.385, 8.613, 5.887], [1.41, 5.346, 8.558], [6.637, 6.167, 6.729], [5.766, 13.185, 6.192], [4.089, 0.897, 13.935], [11.782, 13.843, 0.731]], "Se": [[2.431, 7.532, 8.7], [8.175, 12.464, 1.903], [7.882, 1.332, 13.47], [11.204, 14.007, 3.192], [11.924, 10.086, 2.405], [5.337, 4.392, 9.01], [6.51, 8.14, 9.229], [11.055, 3.605, 13.068], [11.182, 12.734, 7.303], [7.594, 11.622, 8.83], [3.874, 8.874, 2.553], [10.056, 6.135, 7.949], [10.7, 9.677, 9.85], [13.924, 10.158, 8.556], [8.693, 2.973, 10.063], [2.268, 7.491, 12.985], [0.732, 12.918, 3.1], [2.81, 2.928, 10.851], [2.588, 11.188, 13.761], [1.28, 13.504, 11.277], [3.513, 2.256, 6.738], [12.882, 7.103, 10.479], [6.132, 7.254, 13.261], [7.523, 3.902, 6.09], [6.796, 5.573, 2.838], [8.351, 8.939, 3.173], [9.215, 9.531, 6.336]], "Te": [[3.412, 10.546, 10.13], [1.561, 1.406, 0.443], [6.119, 11.585, 12.786], [1.899, 12.86, 6.996], [11.305, 13.95, 11.281], [13.122, 10.338, 12.587], [2.292, 5.413, 2.171], [8.118, 0.12, 5.199], [12.862, 6.675, 0.548], [4.19, 6.12, 5.535], [0.73, 8.34, 4.297], [10.657, 6.429, 4.447], [5.284, 0.044, 9.787], [5.143, 2.917, 1.125], [9.783, 3.306, 2.496], [4.565, 13.912, 3.805], [9.761, 9.801, 13.601], [5.94, 10.669, 5.166], [13.7, 5.735, 6.617], [9.46, 6.583, 11.687], [13.901, 1.604, 8.266], [13.681, 2.744, 3.84], [10.94, 2.516, 6.02]]}}, "structure_relaxed_by_dft": {"cubic_cell_side_angstrom": 13.984, "positions_angstrom": {"Ge": [[12.097, 8.342, 8.438], [10.135, 1.757, 0.53], [0.504, 12.489, 13.476], [1.907, 10.174, 2.186], [9.367, 0.581, 7.49], [7.841, 6.993, 4.524], [13.889, 9.065, 0.886], [1.013, 8.899, 10.658], [4.547, 12.452, 0.721], [13.626, 5.93, 3.127], [3.346, 4.503, 7.352], [6.958, 3.23, 3.637], [2.249, 10.171, 7.56], [1.221, 5.253, 13.524], [10.429, 7.772, 2.007], [0.807, 1.83, 11.871], [8.254, 13.227, 12.333], [9.815, 12.386, 0.175], [11.464, 4.439, 7.861], [4.36, 6.19, 11.974], [5.388, 10.615, 2.474], [4.841, 1.79, 11.567], [4.268, 2.709, 3.601], [1.81, 2.878, 2.726], [6.004, 2.438, 7.435], [7.878, 8.722, 11.461], [9.354, 12.082, 4.195], [13.085, 0.445, 4.677], [10.899, 2.388, 11.112], [2.554, 1.0, 8.64], [8.019, 13.761, 9.74], [7.44, 10.163, 1.034], [2.399, 12.106, 4.27], [13.019, 10.454, 4.638], [9.643, 10.958, 8.076], [0.273, 5.118, 10.803], [13.351, 13.149, 9.486], [4.457, 7.938, 10.125], [3.436, 8.957, 5.123], [7.036, 3.196, 12.064], [8.939, 5.517, 1.454], [7.991, 5.656, 9.59], [7.866, 5.396, 13.201], [12.662, 3.471, 9.776], [11.409, 8.668, 5.892], [1.344, 5.341, 8.53], [6.412, 6.269, 6.657], [5.505, 13.173, 6.011], [4.198, 0.912, 13.866], [11.794, 13.803, 0.936]], "Se": [[2.536, 7.464, 8.587], [8.084, 12.431, 1.971], [7.756, 1.349, 13.631], [10.993, 13.9, 3.327], [12.109, 10.027, 2.375], [5.234, 4.464, 8.807], [6.741, 8.052, 9.217], [11.017, 3.544, 13.191], [11.021, 12.73, 7.221], [7.458, 11.647, 8.616], [3.933, 8.65, 2.485], [9.83, 6.199, 7.963], [10.599, 9.791, 9.887], [13.903, 10.142, 8.607], [8.684, 2.907, 10.204], [2.416, 7.345, 12.954], [0.428, 12.903, 3.136], [2.833, 2.949, 10.86], [2.656, 11.138, 13.823], [1.366, 13.428, 11.221], [3.463, 2.25, 6.511], [12.913, 7.158, 10.519], [6.295, 7.314, 13.236], [7.423, 4.075, 5.964], [6.809, 5.634, 2.697], [8.492, 8.917, 3.062], [9.179, 9.379, 6.396]], "Te": [[3.681, 10.498, 9.907], [1.638, 1.272, 0.483], [6.193, 11.56, 12.735], [1.814, 12.826, 6.882], [11.379, 13.828, 11.319], [13.181, 10.245, 12.532], [2.154, 5.438, 2.212], [7.878, 0.287, 5.223], [12.928, 6.571, 0.369], [4.058, 6.016, 5.26], [0.763, 8.366, 4.455], [10.536, 6.434, 4.528], [5.289, 0.103, 9.635], [4.987, 3.171, 0.932], [9.734, 3.203, 2.724], [4.406, 13.969, 3.598], [9.832, 9.802, 13.67], [6.081, 10.676, 5.068], [13.527, 5.657, 6.608], [9.616, 6.557, 11.612], [13.798, 1.647, 8.249], [13.204, 2.84, 3.128], [10.743, 2.528, 6.222]]}}, "run_times": ["melt and quench on a learned NEP in LAMMPS, and an anneal on PET-MAD-S 1.6, 6 runs (100 atoms): 1,114 to 1,463 s each on 4 vCPUs (AMD EPYC).", "r²SCAN+rVV10 relaxation in VASP, 6 runs (100 atoms): 519 to 1,525 s each on 16 vCPUs (AMD EPYC, Intel Xeon).", "r²SCAN response to a field in VASP, 3 runs (100 atoms): 2,840 to 2,888 s each on 16 vCPUs (AMD EPYC).", "r²SCAN+rVV10 force constants in VASP, 3 runs (100 atoms): 472 to 791 s each on 16 vCPUs (AMD EPYC).", "r²SCAN+rVV10 elastic constants in VASP, 6 runs (100 atoms): 747 to 1,209 s each on 16 vCPUs (AMD EPYC, Intel Xeon).", "HSE06 levels in VASP, 4 runs (100 atoms): 190 to 231 s each on 16 vCPUs (AMD EPYC).", "r²SCAN optical spectrum in VASP, 4 runs (100 atoms): 424 to 553 s each on 16 vCPUs (AMD EPYC, Intel Xeon).", "r²SCAN response to a field in VASP, with no result: 4,460 s on 16 vCPUs (AMD EPYC)."]}